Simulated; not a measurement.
{"formula": "Ba2Ta6O15(TeO3)2", "space_group": "C2/m", "property": "infrared spectrum", "method": {"name": "r²SCAN, from the harmonic vibrations at Γ and the Born charges", "program": "dft", "known_error": "In our tests of r²SCAN on 200 measured infrared and Raman lines of 41 crystals, half of the frequencies were within 1.6% and nine in ten within 7%, soft ones worst, but no intensity was compared with a measurement."}, "notes": ["By symmetry, the optical modes are 26Ag + 19Bg, seen in Raman spectra alone; and 18Au + 27Bu, seen in infrared spectra alone.", "Only a few kinds of bond are examined in naming a mode's motion, so it may also stretch others.", "The lines are at their harmonic, transverse frequencies. Stability away from Γ wasn't calculated. Intensities are areas, averaged over directions and for a mole of the formula as it's written. A relative one has the largest as 100, and is null where symmetry forbids the line. Brackets give the direction of the field that is absorbed. Only the main shares of the kinetic energy are given.", "The values leave out spin–orbit coupling.", "The remaining notes are on the crystal's structure and ground state.", "In a wide-gap oxide of Ti, V, Nb, Ta, Mo or W, the gap in r²SCAN is typically 0 to 15% below the measured edge of absorption, by our tests."], "caution": "Some of these results are doubtful; see the notes after them.", "values": {"infrared_active_lines": 45, "strongest_line_cm-1": 608, "its_intensity_km_per_mol": 7904, "total_intensity_km_per_mol": 49933, "highest_polar_longitudinal_frequency_cm-1": 989, "lines": [{"frequency_cm-1": 41, "symmetry": "Bg", "relative_intensity": null, "raman_active": true, "kinetic_energy": "O 77%, Ta 17%"}, {"frequency_cm-1": 65, "symmetry": "Ag", "relative_intensity": null, "raman_active": true, "kinetic_energy": "Ba 76%, Te 15%"}, {"frequency_cm-1": 66, "symmetry": "Bg", "relative_intensity": null, "raman_active": true, "kinetic_energy": "Ta 65%, Te 19%"}, {"frequency_cm-1": 70, "symmetry": "Au (∥ b)", "relative_intensity": 3, "raman_active": false, "kinetic_energy": "O 92%"}, {"frequency_cm-1": 71, "symmetry": "Bu (⊥ b)", "relative_intensity": 2, "raman_active": false, "kinetic_energy": "Ba 69%, Ta 24%"}, {"frequency_cm-1": 73, "symmetry": "Bg", "relative_intensity": null, "raman_active": true, "kinetic_energy": "Ba 42%, O 22%, Te 20%"}, {"frequency_cm-1": 83, "symmetry": "Ag", "relative_intensity": null, "raman_active": true, "kinetic_energy": "Ba 56%, Ta 29%"}, {"frequency_cm-1": 85, "symmetry": "Bu (⊥ b)", "relative_intensity": 0, "raman_active": false, "kinetic_energy": "Ba 59%, Ta 29%"}, {"frequency_cm-1": 88, "symmetry": "Au (∥ b)", "relative_intensity": 2, "raman_active": false, "kinetic_energy": "Ba 72%"}, {"frequency_cm-1": 96, "symmetry": "Ag", "relative_intensity": null, "raman_active": true, "kinetic_energy": "Ta 51%, Ba 20%, O 16%"}, {"frequency_cm-1": 103, "symmetry": "Bg", "relative_intensity": null, "raman_active": true, "kinetic_energy": "Ba 39%, Te 30%, O 16%"}, {"frequency_cm-1": 104, "symmetry": "Au (∥ b)", "relative_intensity": 0, "raman_active": false, "kinetic_energy": "Te 49%, O 32%"}, {"frequency_cm-1": 106, "symmetry": "Bu (⊥ b)", "relative_intensity": 0, "raman_active": false, "kinetic_energy": "Te 42%, Ta 23%, O 18%"}, {"frequency_cm-1": 107, "symmetry": "Ag", "relative_intensity": null, "raman_active": true, "kinetic_energy": "Ta 54%, O 16%, Ba 15%"}, {"frequency_cm-1": 109, "symmetry": "Au (∥ b)", "relative_intensity": 0, "raman_active": false, "kinetic_energy": "O 68%, Ta 27%"}, {"frequency_cm-1": 112, "symmetry": "Bu (⊥ b)", "relative_intensity": 16, "raman_active": false, "kinetic_energy": "Te 36%, O 26%, Ta 20%"}, {"frequency_cm-1": 117, "symmetry": "Bg", "relative_intensity": null, "raman_active": true, "kinetic_energy": "O 79%, Ta 16%"}, {"frequency_cm-1": 117, "symmetry": "Ag", "relative_intensity": null, "raman_active": true, "kinetic_energy": "Te 62%, O 24%"}, {"frequency_cm-1": 123, "symmetry": "Bu (⊥ b)", "relative_intensity": 15, "raman_active": false, "kinetic_energy": "Ta 48%, O 33%"}, {"frequency_cm-1": 129, "symmetry": "Ag", "relative_intensity": null, "raman_active": true, "kinetic_energy": "O 34%, Te 28%, Ba 25%"}, {"frequency_cm-1": 143, "symmetry": "Bg", "relative_intensity": null, "raman_active": true, "kinetic_energy": "O 87%"}, {"frequency_cm-1": 147, "symmetry": "Bu (⊥ b)", "relative_intensity": 11, "raman_active": false, "kinetic_energy": "O 51%, Ta 39%"}, {"frequency_cm-1": 150, "symmetry": "Au (∥ b)", "relative_intensity": 6, "raman_active": false, "kinetic_energy": "O 64%, Ta 32%"}, {"frequency_cm-1": 157, "symmetry": "Ag", "relative_intensity": null, "raman_active": true, "kinetic_energy": "Ta 47%, O 46%"}, {"frequency_cm-1": 160, "symmetry": "Bg", "relative_intensity": null, "raman_active": true, "kinetic_energy": "O 83%"}, {"frequency_cm-1": 163, "symmetry": "Bu (⊥ b)", "relative_intensity": 2, "raman_active": false, "kinetic_energy": "Ta 65%, Te 22%"}, {"frequency_cm-1": 175, "symmetry": "Ag", "relative_intensity": null, "raman_active": true, "kinetic_energy": "Ta 51%, O 35%"}, {"frequency_cm-1": 176, "symmetry": "Au (∥ b)", "relative_intensity": 56, "raman_active": false, "kinetic_energy": "O 83%, Ta 16%"}, {"frequency_cm-1": 199, "symmetry": "Bg", "relative_intensity": null, "raman_active": true, "kinetic_energy": "O 63%, Ta 36%"}, {"frequency_cm-1": 199, "symmetry": "Au (∥ b)", "relative_intensity": 21, "raman_active": false, "kinetic_energy": "O 73%, Ta 26%"}, {"frequency_cm-1": 202, "symmetry": "Ag", "relative_intensity": null, "raman_active": true, "kinetic_energy": "Ta 89%"}, {"frequency_cm-1": 203, "symmetry": "Bu (⊥ b)", "relative_intensity": 61, "raman_active": false, "kinetic_energy": "O 64%, Ta 35%"}, {"frequency_cm-1": 218, "symmetry": "Bg", "relative_intensity": null, "raman_active": true, "kinetic_energy": "O 67%, Ta 31%"}, {"frequency_cm-1": 219, "symmetry": "Bu (⊥ b)", "relative_intensity": 4, "raman_active": false, "kinetic_energy": "Ta 58%, O 39%"}, {"frequency_cm-1": 220, "symmetry": "Au (∥ b)", "relative_intensity": 1, "raman_active": false, "kinetic_energy": "O 75%, Ta 20%"}, {"frequency_cm-1": 234, "symmetry": "Au (∥ b)", "relative_intensity": 1, "raman_active": false, "kinetic_energy": "O 88%"}, {"frequency_cm-1": 235, "symmetry": "Bu (⊥ b)", "relative_intensity": 1, "raman_active": false, "kinetic_energy": "O 61%, Ta 39%"}, {"frequency_cm-1": 236, "symmetry": "Ag", "relative_intensity": null, "raman_active": true, "kinetic_energy": "O 54%, Ta 43%"}, {"frequency_cm-1": 239, "symmetry": "Ag", "relative_intensity": null, "raman_active": true, "kinetic_energy": "Ta 51%, O 43%"}, {"frequency_cm-1": 250, "symmetry": "Bg", "relative_intensity": null, "raman_active": true, "kinetic_energy": "Ta 60%, O 35%"}, {"frequency_cm-1": 254, "symmetry": "Ag", "relative_intensity": null, "raman_active": true, "kinetic_energy": "Ta 81%, O 17%"}, {"frequency_cm-1": 258, "symmetry": "Bu (⊥ b)", "relative_intensity": 9, "raman_active": false, "kinetic_energy": "O 90%"}, {"frequency_cm-1": 262, "symmetry": "Au (∥ b)", "relative_intensity": 4, "raman_active": false, "kinetic_energy": "Ta 65%, O 31%"}, {"frequency_cm-1": 264, "symmetry": "Bg", "relative_intensity": null, "raman_active": true, "kinetic_energy": "O 85%"}, {"frequency_cm-1": 268, "symmetry": "Bu (⊥ b)", "relative_intensity": 11, "raman_active": false, "kinetic_energy": "Ta 51%, O 47%"}, {"frequency_cm-1": 280, "symmetry": "Bg", "relative_intensity": null, "raman_active": true, "kinetic_energy": "O 95%"}, {"frequency_cm-1": 297, "symmetry": "Au (∥ b)", "relative_intensity": 0, "raman_active": false, "kinetic_energy": "O 99%"}, {"frequency_cm-1": 297, "symmetry": "Bu (⊥ b)", "relative_intensity": 35, "raman_active": false, "kinetic_energy": "O 79%, Ta 15%"}, {"frequency_cm-1": 310, "symmetry": "Ag", "relative_intensity": null, "raman_active": true, "kinetic_energy": "O 74%, Ta 23%"}, {"frequency_cm-1": 318, "symmetry": "Ag", "relative_intensity": null, "raman_active": true, "kinetic_energy": "O 88%"}, {"frequency_cm-1": 319, "symmetry": "Bu (⊥ b)", "relative_intensity": 2, "raman_active": false, "kinetic_energy": "O 93%"}, {"frequency_cm-1": 341, "symmetry": "Au (∥ b)", "relative_intensity": 0, "raman_active": false, "kinetic_energy": "O 95%"}, {"frequency_cm-1": 353, "symmetry": "Bg", "relative_intensity": null, "raman_active": true, "kinetic_energy": "O 99%"}, {"frequency_cm-1": 372, "symmetry": "Bu (⊥ b)", "relative_intensity": 2, "raman_active": false, "kinetic_energy": "O 94%"}, {"frequency_cm-1": 375, "symmetry": "Bu (⊥ b)", "relative_intensity": 5, "raman_active": false, "kinetic_energy": "O 92%"}, {"frequency_cm-1": 377, "symmetry": "Ag", "relative_intensity": null, "raman_active": true, "kinetic_energy": "O 80%, Ta 20%"}, {"frequency_cm-1": 384, "symmetry": "Ag", "relative_intensity": null, "raman_active": true, "kinetic_energy": "O 98%"}, {"frequency_cm-1": 385, "symmetry": "Au (∥ b)", "relative_intensity": 0, "raman_active": false, "kinetic_energy": "O 96%"}, {"frequency_cm-1": 389, "symmetry": "Bg", "relative_intensity": null, "raman_active": true, "kinetic_energy": "O 95%"}, {"frequency_cm-1": 393, "symmetry": "Ag", "relative_intensity": null, "raman_active": true, "kinetic_energy": "O 95%"}, {"frequency_cm-1": 396, "symmetry": "Bu (⊥ b)", "relative_intensity": 4, "raman_active": false, "kinetic_energy": "O 95%"}, {"frequency_cm-1": 418, "symmetry": "Ag", "relative_intensity": null, "raman_active": true, "kinetic_energy": "O 96%"}, {"frequency_cm-1": 424, "symmetry": "Au (∥ b)", "relative_intensity": 0, "raman_active": false, "kinetic_energy": "O 98%", "motion": "stretches Ta–O"}, {"frequency_cm-1": 431, "symmetry": "Bu (⊥ b)", "relative_intensity": 2, "raman_active": false, "kinetic_energy": "O 95%", "motion": "stretches Ta–O"}, {"frequency_cm-1": 433, "symmetry": "Au (∥ b)", "relative_intensity": 19, "raman_active": false, "kinetic_energy": "O 87%", "motion": "stretches Ta–O"}, {"frequency_cm-1": 434, "symmetry": "Bg", "relative_intensity": null, "raman_active": true, "kinetic_energy": "O 100%", "motion": "stretches Ta–O"}, {"frequency_cm-1": 507, "symmetry": "Bu (⊥ b)", "relative_intensity": 38, "raman_active": false, "kinetic_energy": "O 93%", "motion": "stretches Ta–O"}, {"frequency_cm-1": 512, "symmetry": "Bu (⊥ b)", "relative_intensity": 29, "raman_active": false, "kinetic_energy": "O 96%", "motion": "stretches Ta–O"}, {"frequency_cm-1": 517, "symmetry": "Bg", "relative_intensity": null, "raman_active": true, "kinetic_energy": "O 100%", "motion": "stretches Ta–O"}, {"frequency_cm-1": 541, "symmetry": "Ag", "relative_intensity": null, "raman_active": true, "kinetic_energy": "O 92%", "motion": "stretches Ta–O"}, {"frequency_cm-1": 573, "symmetry": "Bu (⊥ b)", "relative_intensity": 84, "raman_active": false, "kinetic_energy": "O 98%", "motion": "stretches Ta–O"}, {"frequency_cm-1": 594, "symmetry": "Ag", "relative_intensity": null, "raman_active": true, "kinetic_energy": "O 97%", "motion": "stretches Ta–O"}, {"frequency_cm-1": 603, "symmetry": "Bg", "relative_intensity": null, "raman_active": true, "kinetic_energy": "O 97%", "motion": "stretches Ta–O"}, {"frequency_cm-1": 608, "symmetry": "Au (∥ b)", "relative_intensity": 100, "raman_active": false, "kinetic_energy": "O 98%", "motion": "stretches Ta–O"}, {"frequency_cm-1": 627, "symmetry": "Au (∥ b)", "relative_intensity": 5, "raman_active": false, "kinetic_energy": "O 93%", "motion": "stretches Te–O and Ta–O"}, {"frequency_cm-1": 628, "symmetry": "Ag", "relative_intensity": null, "raman_active": true, "kinetic_energy": "O 97%", "motion": "stretches Ta–O"}, {"frequency_cm-1": 632, "symmetry": "Bg", "relative_intensity": null, "raman_active": true, "kinetic_energy": "O 93%", "motion": "stretches Ta–O and Te–O"}, {"frequency_cm-1": 651, "symmetry": "Bu (⊥ b)", "relative_intensity": 23, "raman_active": false, "kinetic_energy": "O 95%", "motion": "stretches Ta–O"}, {"frequency_cm-1": 655, "symmetry": "Ag", "relative_intensity": null, "raman_active": true, "kinetic_energy": "O 93%", "motion": "stretches Ta–O and Te–O"}, {"frequency_cm-1": 670, "symmetry": "Bg", "relative_intensity": null, "raman_active": true, "kinetic_energy": "O 95%", "motion": "stretches Ta–O"}, {"frequency_cm-1": 671, "symmetry": "Au (∥ b)", "relative_intensity": 9, "raman_active": false, "kinetic_energy": "O 96%", "motion": "stretches Ta–O"}, {"frequency_cm-1": 671, "symmetry": "Ag", "relative_intensity": null, "raman_active": true, "kinetic_energy": "O 95%", "motion": "stretches Ta–O"}, {"frequency_cm-1": 682, "symmetry": "Bu (⊥ b)", "relative_intensity": 3, "raman_active": false, "kinetic_energy": "O 94%", "motion": "stretches Ta–O and Te–O"}, {"frequency_cm-1": 737, "symmetry": "Bu (⊥ b)", "relative_intensity": 0, "raman_active": false, "kinetic_energy": "O 94%", "motion": "stretches Te–O"}, {"frequency_cm-1": 740, "symmetry": "Ag", "relative_intensity": null, "raman_active": true, "kinetic_energy": "O 94%", "motion": "stretches Te–O"}, {"frequency_cm-1": 847, "symmetry": "Bu (⊥ b)", "relative_intensity": 33, "raman_active": false, "kinetic_energy": "O 98%", "motion": "stretches Ta–O"}, {"frequency_cm-1": 910, "symmetry": "Bu (⊥ b)", "relative_intensity": 13, "raman_active": false, "kinetic_energy": "O 98%", "motion": "stretches Ta–O"}, {"frequency_cm-1": 934, "symmetry": "Ag", "relative_intensity": null, "raman_active": true, "kinetic_energy": "O 98%", "motion": "stretches Ta–O"}, {"frequency_cm-1": 969, "symmetry": "Ag", "relative_intensity": null, "raman_active": true, "kinetic_energy": "O 98%", "motion": "stretches Ta–O"}, {"frequency_cm-1": 986, "symmetry": "Bu (⊥ b)", "relative_intensity": 1, "raman_active": false, "kinetic_energy": "O 99%", "motion": "stretches Ta–O"}]}, "structure": {"cell": {"a": 16.751, "b": 5.694, "c": 9.613, "beta": 96.77}, "sites": [["Ba", "4i", 0.1372, 0, 0.5283], ["Ta", "4i", 0.0996, 0, 0.9192], ["Ta", "4i", 0.3236, 0, 0.8264], ["Ta", "4i", 0.4793, 0, 0.3355], ["Te", "4i", 0.2748, 0, 0.2481], ["O", "2a", 0, 0, 0], ["O", "4h", 0, 0.2791, 0.5], ["O", "4i", 0.2093, 0, 0.8479], ["O", "4i", 0.358, 0, 0.3975], ["O", "4i", 0.4181, 0, 0.721], ["O", "8j", 0.066, 0.2412, 0.7792], ["O", "8j", 0.1454, 0.2487, 0.0536], ["O", "8j", 0.218, 0.2404, 0.3307]], "relaxed_in": "r²SCAN", "starting_structure": "a measured one from the Crystallography Open Database"}, "ground_state": {"method": "r²SCAN", "program": "dft", "energy_above_hull_meV_per_atom": 0, "magnetic_order": "none"}, "notes_on_the_results": {"notes": ["The second strongest line, at 573 cm⁻¹, is 84% as strong as the strongest, so a small error could make them change places.", "The Born charges, as means over directions and each element's atoms, are 2.82 for Ba, 7.50 for Ta, 3.41 for Te and −2.74 for O. A line's dipole needn't follow from the mean Born charges, since their principal values run from 5.52 to 8.81 for Ta, from 2.21 to 4.28 for Te and from −7.42 to −1.06 for O."]}, "run_times": {"this_property": ["r²SCAN DFPT Γ-point phonons, permittivity and Born charges with their ground state (31 atoms, 24 k-points, further k-points of its own for the field's response): 2.4 min on 16 vCPUs (AMD EPYC)."]}}